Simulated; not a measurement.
{"formula": "Ba2Ac2Mn4O11", "space_group": "Cmmm", "property": "orbital make-up of the electronic states", "method": {"name": "r²SCAN+U (U = 1.7 eV on Mn), with Löwdin's projections of the states", "program": "our DFT code", "known_error": "In our tests on eleven compounds of Cr to Ni, VASP's U, which acts on other orbitals than our DFT code's, gave the d states 1 to 9 points more of the valence edge, in one made the lowest empty state another band's, and moved the d states' centre up by up to 0.4 eV and the anion's p down by up to 0.6 in the five where those were compared, while another choice of orbitals often changes a share by 10 to 60% of itself."}, "notes": ["Our DFT code projects the states on free atoms' orbitals, made orthogonal by Löwdin's method, and our own script averages over energy, so counts and shares are approximate.", "A shell's centre is the mean energy of the middle 80% of its filled states, over all its element's atoms, and its marks are the means around their 10% and 90% points. Its count includes its share of the bonds, so a formally empty shell has one too.", "What a shell has below the lowest energy that is counted, as in the 2s bands of N, O and F, is left out, so its count can be short.", "Energies are from the valence-band top, and states are counted down to −12 eV, or −17 for Ba 5p. A shell may have gaps between its marks, so its centre is a mean and needn't be a level. Weight in a distant band can pull a mark far out, and the centre too.", "The U lowers the filled states of the shell that it acts on and raises the empty ones, so these figures depend on its size.", "The shares of the highest filled and the lowest empty state are means over any states that are degenerate with them. Those within 0.3 eV can differ, since a flatter band nearby can outweigh that state.", "The rest of the states lies in shells that aren't named, such as most elements' outer s, or in no orbital, as between the atoms. Most metals' empty p shells aren't projected on, so their neighbours' counts and shares take in part of that weight.", "The empty d shell of Ba is projected on for the shares, and not for the counts.", "The d shells of Ba and Ac are wide enough to take in part of the neighbours' states, so their weight in the filled states can be too high.", "The f shell of Ac is empty in the free atom, so its count is mixed in from other states, and its weight in the filled states depends much on the projection.", "These states are calculated without spin–orbit coupling, which would split Ba 5p.", "The remaining notes are on the crystal's structure and ground state.", "In our tests on oxides, the gap in r²SCAN with a U missed measured ones by 0.5 eV on average, and was about as often too wide as too narrow.", "r²SCAN+U can choose the wrong magnetic order, or give one to a crystal that really has none."], "caution": "The crystal's structure or ground state is in some doubt; see the notes after the results.", "structure": {"cell": {"a": 8.29, "b": 15.704, "c": 3.909}, "sites": [["Ba", "4e", 0.25, 0.25, 0], ["Mn", "4j", 0, 0.1241, 0.5], ["Mn", "4j", 0, 0.3738, 0.5], ["Ac", "4g", 0.2645, 0, 0], ["O", "2c", 0.5, 0, 0.5], ["O", "4i", 0, 0.0985, 0], ["O", "4i", 0, 0.3803, 0], ["O", "4j", 0, 0.2539, 0.5], ["O", "8q", 0.2289, 0.1114, 0.5]], "relaxed_in": "r²SCAN+U (U = 1.7 eV on Mn)", "starting_structure": "a guess, made by putting other elements into another crystal's structure, and relaxing or resizing it with learned potentials"}, "values": {"filled_shells": {"Ba 5p": {"electrons_per_atom": 5.9, "centre_eV": -11.62, "lower_mark_eV": -11.9, "upper_mark_eV": -10.6}, "Mn 3d": {"electrons_per_atom": 4.9, "centre_eV": -3.93, "lower_mark_eV": -5.7, "upper_mark_eV": -1.3}, "Ac 6d": {"electrons_per_atom": 1.1, "centre_eV": -3.61, "lower_mark_eV": -5.6, "upper_mark_eV": -1.8}, "Ac 5f": {"electrons_per_atom": 0.4, "centre_eV": -3.15, "lower_mark_eV": -5.7, "upper_mark_eV": -1.5}, "O 2p": {"electrons_per_atom": 5.0, "centre_eV": -3.07, "lower_mark_eV": -5.4, "upper_mark_eV": -1.4}}, "shares_within_0.3_eV_of_the_valence_band_top_percent": {"O 2p": 55, "Mn 3d": 39, "Ac 6d": 1, "Ac 5f": 1, "the rest": 5}, "shares_within_0.3_eV_of_the_conduction_band_bottom_percent": {"Mn 3d": 60, "O 2p": 26, "Ac 6d": 1, "the rest": 12}, "shares_of_the_highest_filled_state_percent": {"O 2p": 56, "Mn 3d": 38, "Ac 6d": 1, "Ac 5f": 1, "the rest": 4}, "shares_of_the_lowest_empty_state_percent": {"Mn 3d": 63, "O 2p": 22, "Ac 6d": 1, "the rest": 13}}, "ground_state": {"method": "r²SCAN+U", "program": "our DFT code", "energy_above_hull_meV_per_atom": 0, "magnetic_order": "antiferromagnetic"}, "notes_on_the_results": {"notes": ["The highest energy at which Ba 5p holds most of the states is −11.30 eV, and the next band begins 4.70 eV above that.", "The remaining notes are on the crystal's structure and ground state.", "The electrons with a U may settle in several states, and this is the lowest that a search found in this cell."]}, "run_times": {"this_property": ["Our DFT code, r²SCAN+U single point with density of states, 2 runs (38 atoms, 96 k-points, 392-point k-mesh for the density of states, spin-polarised): 9.1 to 11 min each on 16 vCPUs (Intel Xeon).", "Of these, the runs added for the analysis of the shells (methods run: r²SCAN+U) used 2.4 vCPU-hours.", "Of these, the runs added for the analysis of the band edges (methods run: r²SCAN+U) used 2.8 vCPU-hours.", "A calculation may also rest on runs that weren't added for it."]}}